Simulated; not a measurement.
{"material": "amorphous TiO₂", "defect": "Rh in place of Ti", "method": "These results are calculated by density functional theory, in the hybrid HSE06 unless a key names another functional. The film is modelled by 6 periodic cells, with no surface, which were chosen from 8 for a low energy and a wide gap. First the learned potential PET-MAD-S 1.6 quenched them from the melt at about 50 K/ps, with springs to keep hot anions from pairing. r²SCAN then aged each by keeping whichever of over 100 local disturbances lowered it, and r²SCAN+rVV10 relaxed it to zero stress. Plain r²SCAN then relaxed its atoms once more. Each site is a random Ti atom of a cell. The film only relaxes about the defect, and isn't melted or annealed with it, so an impurity that was there during growth may be bonded otherwise. Our plane-wave PAW DFT code relaxed each charge at fixed volume and spin, first in r²SCAN (500 eV) from distorted starts and from the neighbouring charges' structures, and then in HSE06 (450 eV) from the best of those, at Γ. Spin–orbit coupling and zero-point motion are left out. Charged cells have Kumagai and Oba's correction, and vertical levels that of Gake et al., both in our own code, with the film's dielectric constants from perturbation theory in r²SCAN, at Γ in one to three of its cells.", "known_error": "In our tests, mostly on vacancies, H and main-group guests in oxides and nitrides, a site's thermodynamic level in HSE06 moved by 0.05 eV in VASP at the same structures (root mean square), by 0.2 in a cell four times as large, and by 0.2 with 60% more starts, which moved a mean of six sites by 0.1. Most hardly moved, and a few by 1 eV or more. Those starts moved HSE06's vertical levels by 0.4 eV, and formation energies in both HSE06 and r²SCAN by 0.2, apart from two sites in Si₃N₄. Where we compared them, HSE06's gaps of such cells lay from about 1.5 eV under measured ones (SiO₂ and AlN) to about 1 over (Nb₂O₅), so whether a level near an edge is in a real film's gap isn't settled.", "check_against_measurements": "In HSE06, eleven vertical levels in amorphous oxides were 0.9 eV from measured absorption, photoemission and detrapping energies (root mean square), which misses our bar of 0.6, though an absorption also has the attraction that these leave out. The error in a change was 1.2 eV, against 2.1 for predicting none. HSE06's thermodynamic levels in two silicate glasses failed against redox potentials in melts: under 80% of pairs were in order, and changes were worse than predicting none. A melt compensates each charge and these cells don't, and the errors follow the defect's charge, by about 1 eV for each unit.", "definitions": "A level is the Fermi level at which two relaxed charges are equal in energy, whatever barrier lies between them. A vertical level keeps the atoms of its first charge, and has no attraction between electron and hole. Each method's edges are its own highest filled and lowest empty levels of the same cell with nothing added. They can be tail states, and they and the film's own traps can lie on the miscoordinated atoms that a fast quench leaves. U is the level at which a charge gains an electron less that at which it loses one. It is given only at sites where every carrier is on or beside the defect, and the spin on the Rh changes in both steps with no bond between anions made or broken, so its mean needn't be the difference of the mean levels. A carrier counts as spread if under about half of it lies in a sphere of 15 atoms' volume. So small a cell can't hold a shallow, hydrogen-like state. A state with no unpaired electron is spin-restricted. Each method has its own state of each charge, which is the lowest that it found, except that one with a spread carrier has to be 0.7 eV lower to count, and one with a carrier trapped elsewhere 0.5 eV. Charges that weren't tried can be lower, as the film itself can trap further carriers. A bond is any contact within 0.45 Å of the covalent radii's sum that no third atom bridges at over 80°. Formation energies have the Fermi level at the method's own valence edge, and exchange atoms with fcc Rh and ω-Ti. They leave out what the glass itself gained, where undoing the defect shows a gain. If the Rh held all the change, its formal valence would be the charge plus 4. An atom's spin or share is that in its Voronoi cell.", "charges_tried": ["+1", "0", "−1", "−2", "−3"], "site": "4 of 6", "place_angstrom": [5.2, 2.29, 5.07], "bonds_of_the_Ti_that_was_there_in_r2scan": "O at 1.84, O at 1.87, O at 1.90, O at 1.99, O at 2.05, O at 2.43 Å", "the_host_cells_atoms_by_number_of_bonds_in_r2scan": {"O": {"2": 16, "3": 46, "4": 10}, "Ti": {"4": 2, "5": 7, "6": 22, "7": 5}}, "structure_before_relaxing_made_from_the_r2scan_host": {"lattice_angstrom": [[10.589, 0.21, 0.247], [0.209, 10.843, 0.093], [0.248, 0.098, 10.787]], "positions_angstrom": {"O1": [4.36, 4.48, 0.69], "O2": [4.4, 3.55, 3.91], "O3": [6.6, 5.68, 9.8], "O4": [8.26, 1.69, 6.59], "O5": [0.23, 1.23, 9.55], "O6": [7.53, 3.65, 0.26], "O7": [5.27, 7.75, 9.95], "O8": [6.3, 8.4, 4.4], "O9": [2.71, 1.0, 9.96], "O10": [9.65, 1.86, 1.42], "O11": [5.15, 6.38, 3.42], "O12": [9.17, 4.1, 5.79], "O13": [9.73, 1.47, 4.36], "O14": [2.16, 7.64, 7.29], "O15": [6.7, 1.44, 4.33], "O16": [5.92, 8.26, 1.43], "O17": [1.65, 4.91, 0.65], "O18": [1.21, 3.0, 5.16], "O19": [9.97, 8.36, 7.82], "O20": [5.02, 11.01, 8.32], "O21": [1.53, 2.36, 2.55], "O22": [9.52, 4.67, 0.93], "O23": [6.15, 6.33, 6.13], "O24": [5.36, 10.74, 5.59], "O25": [3.48, 8.51, 4.7], "O26": [8.58, 3.46, 3.26], "O27": [1.55, 10.95, 1.4], "O28": [8.72, 2.81, 9.04], "O29": [8.7, 8.13, 2.75], "O30": [2.65, 4.91, 3.05], "O31": [4.94, 8.17, 7.07], "O32": [1.84, 6.01, 9.26], "O33": [10.25, 10.26, 3.14], "O34": [4.23, 5.68, 8.46], "O35": [10.91, 2.48, 7.53], "O36": [5.1, 2.55, 6.89], "O37": [10.17, 9.68, 0.49], "O38": [9.34, 7.13, 9.93], "O39": [0.26, 6.91, 0.8], "O40": [6.67, 3.71, 5.25], "O41": [6.74, 1.2, 0.63], "O42": [2.88, 9.31, 10.65], "O43": [2.73, 1.71, 7.47], "O44": [11.11, 8.79, 5.41], "O45": [5.82, 2.89, 9.52], "O46": [7.45, 5.16, 7.65], "O47": [3.3, 1.69, 4.91], "O48": [8.9, 10.67, 8.82], "O49": [8.42, 9.99, 5.31], "O50": [7.3, 6.3, 1.31], "O51": [4.2, 1.84, 1.37], "O52": [4.95, 10.31, 0.23], "O53": [2.67, 10.22, 6.71], "O54": [0.58, 3.67, 9.79], "O55": [10.02, 5.3, 8.28], "O56": [1.89, 4.13, 7.5], "O57": [6.98, 10.3, 2.7], "O58": [10.8, 6.26, 3.55], "O59": [3.26, 3.32, 9.47], "O60": [7.68, 5.84, 3.73], "O61": [0.97, 5.72, 5.89], "O62": [1.43, 8.18, 2.59], "O63": [10.82, 11.07, 6.74], "O64": [1.62, 10.93, 4.31], "O65": [6.15, 3.85, 2.23], "O66": [8.93, 6.74, 6.02], "O67": [0.88, 9.55, 8.85], "O68": [3.35, 6.85, 1.35], "O69": [7.35, 7.69, 8.48], "O70": [3.64, 5.91, 5.79], "O71": [7.95, 9.17, 10.67], "O72": [3.68, 9.83, 2.31], "Ti73": [6.67, 10.25, 0.93], "Ti74": [4.72, 7.19, 5.14], "Ti75": [4.5, 4.93, 2.55], "Ti76": [3.33, 4.97, 10.17], "Ti77": [9.33, 1.34, 7.91], "Ti78": [10.54, 7.0, 5.12], "Ti79": [0.19, 1.1, 2.45], "Ti80": [3.29, 0.39, 0.86], "Ti81": [7.06, 7.41, 10.6], "Ti82": [7.59, 5.26, 5.56], "Ti83": [10.26, 8.7, 2.05], "Ti84": [9.67, 3.01, 10.75], "Ti85": [5.87, 6.61, 8.03], "Ti86": [2.47, 3.14, 3.86], "Ti87": [4.48, 9.92, 6.96], "Ti88": [1.69, 1.22, 5.97], "Ti89": [2.62, 5.83, 7.33], "Ti90": [1.63, 6.22, 1.99], "Ti91": [8.24, 2.57, 4.84], "Ti92": [4.11, 8.37, 0.59], "Ti93": [1.15, 9.03, 7.07], "Ti94": [7.24, 4.03, 9.18], "Ti95": [2.43, 9.41, 3.56], "Ti96": [5.74, 2.72, 0.76], "Ti97": [8.95, 6.79, 8.0], "Ti98": [1.48, 10.5, 10.35], "Ti99": [6.82, 10.24, 4.49], "Ti100": [10.8, 4.31, 6.84], "Ti101": [9.6, 9.2, 9.55], "Ti102": [10.9, 5.87, 10.48], "Ti103": [1.59, 2.42, 8.87], "Ti104": [4.44, 1.93, 8.4], "Ti105": [7.01, 7.44, 2.92], "Ti106": [10.11, 10.49, 5.02], "Ti107": [7.96, 4.62, 2.05], "Rh108": [5.2, 2.29, 5.07]}}, "gap_in_hse06_ev": 4.23, "gap_in_r2scan_ev": 2.96, "levels": [{"charges": "+1/0", "above_valence_edge_in_hse06_ev": 1.72, "below_conduction_edge_in_hse06_ev": 2.52, "above_valence_edge_in_r2scan_ev": 1.22}, {"charges": "0/−1", "above_valence_edge_in_hse06_ev": 2.19, "below_conduction_edge_in_hse06_ev": 2.04, "above_valence_edge_in_r2scan_ev": 1.65}, {"charges": "−1/−2", "above_valence_edge_in_hse06_ev": 2.64, "below_conduction_edge_in_hse06_ev": 1.59, "above_valence_edge_in_r2scan_ev": 2.01}, {"charges": "−2/−3", "above_valence_edge_in_hse06_ev": 4.07, "below_conduction_edge_in_hse06_ev": 0.17, "above_valence_edge_in_r2scan_ev": 3.0}], "vertical_levels": [{"from_charge": "+1", "to_charge": "0", "above_valence_edge_in_hse06_ev": 3.07, "below_conduction_edge_in_hse06_ev": 1.16}, {"from_charge": "0", "to_charge": "+1", "above_valence_edge_in_hse06_ev": 0.49, "below_conduction_edge_in_hse06_ev": 3.74}, {"from_charge": "0", "to_charge": "−1", "above_valence_edge_in_hse06_ev": 3.19, "below_conduction_edge_in_hse06_ev": 1.04}, {"from_charge": "−1", "to_charge": "0", "above_valence_edge_in_hse06_ev": 1.24, "below_conduction_edge_in_hse06_ev": 3.0}, {"from_charge": "−1", "to_charge": "−2", "above_valence_edge_in_hse06_ev": 3.94, "below_conduction_edge_in_hse06_ev": 0.29}, {"from_charge": "−2", "to_charge": "−1", "above_valence_edge_in_hse06_ev": 1.68, "below_conduction_edge_in_hse06_ev": 2.56}, {"from_charge": "−3", "to_charge": "−2", "above_valence_edge_in_hse06_ev": 3.37, "below_conduction_edge_in_hse06_ev": 0.87}], "u_by_charge_in_hse06_ev": {"0": 0.48, "−1": 0.45, "−2": 1.42}, "states_in_hse06": [{"charge": "+1", "unpaired_electrons": 0, "carriers": "on or beside the defect", "lowest_of_the_charges_tried_at_fermi_levels": "below 1.72 eV", "formation_energy_in_r2scan_ev": 7.73, "correction_included_in_hse06_ev": 0.1, "bonds_of_the_added_Rh": "O at 1.79, O at 1.79, O at 1.80, O at 1.95, O at 2.08 Å", "other_minima": [{"uncorrected_energy_over_this_in_hse06_ev": 0.51, "unpaired_electrons": 2}, {"uncorrected_energy_over_this_in_hse06_ev": 0.57, "unpaired_electrons": 2}, {"uncorrected_energy_over_this_in_hse06_ev": 1.14, "unpaired_electrons": 4}, {"uncorrected_energy_over_this_in_hse06_ev": 1.3, "unpaired_electrons": 4}], "unpaired_electrons_tried_in_either_method": [0, 2, 4], "starts": {"HSE06": 9, "r²SCAN": 14}, "largest_force_ev_per_angstrom": 0.017, "relaxed_positions_of_atoms_that_moved_over_0.15_angstrom": {"O2": [4.35, 3.7, 4.02], "O15": [6.49, 1.51, 4.48], "O24": [5.33, 10.44, 5.66], "O26": [8.44, 3.37, 3.19], "O36": [5.08, 2.78, 6.91], "O57": [6.87, 10.41, 2.75], "O68": [3.43, 6.82, 1.54], "Ti75": [4.44, 5.09, 2.42], "Ti91": [8.38, 2.66, 4.89], "Rh108": [5.22, 2.59, 5.12]}}, {"charge": "0", "unpaired_electrons": 1, "carriers": "on or beside the defect", "lowest_of_the_charges_tried_at_fermi_levels": "above 1.72 eV and below 2.19 eV", "formation_energy_in_r2scan_ev": 8.95, "bonds_of_the_added_Rh": "O at 1.86, O at 1.89, O at 1.89, O at 1.96, O at 2.05 Å", "atoms_with_most_spin": [{"atom": "Rh108", "spin": 0.6}, {"atom": "O15", "spin": 0.17, "from_the_added_atom_angstrom": 1.9, "bonds": "Rh at 1.86, Ti at 2.08, Ti at 2.15 Å"}], "other_minima": [{"uncorrected_energy_over_this_in_hse06_ev": 0.54, "unpaired_electrons": 3}], "unpaired_electrons_tried_in_either_method": [1, 3, 5], "starts": {"HSE06": 3, "r²SCAN": 13}, "largest_force_ev_per_angstrom": 0.039, "relaxed_positions_of_atoms_that_moved_over_0.15_angstrom": {"O2": [4.31, 3.54, 3.68], "O15": [6.54, 1.52, 4.54], "O24": [5.29, 10.44, 5.65], "O36": [5.27, 2.5, 6.98], "O57": [6.82, 10.42, 2.77], "O68": [3.4, 6.88, 1.52], "Ti75": [4.43, 5.03, 2.45], "Rh108": [5.16, 2.62, 5.1]}}, {"charge": "−1", "unpaired_electrons": 0, "carriers": "on or beside the defect", "lowest_of_the_charges_tried_at_fermi_levels": "above 2.19 eV and below 2.64 eV", "formation_energy_in_r2scan_ev": 10.6, "correction_included_in_hse06_ev": -0.01, "bonds_of_the_added_Rh": "O at 1.95, O at 1.97, O at 1.97, O at 1.98, O at 2.03 Å", "other_minima": [{"uncorrected_energy_over_this_in_hse06_ev": 0.01, "unpaired_electrons": 2}, {"uncorrected_energy_over_this_in_hse06_ev": 0.82, "unpaired_electrons": 4}], "unpaired_electrons_tried_in_either_method": [0, 2, 4], "starts": {"HSE06": 3, "r²SCAN": 17}, "largest_force_ev_per_angstrom": 0.027, "relaxed_positions_of_atoms_that_moved_over_0.15_angstrom": {"O2": [4.26, 3.44, 3.5], "O15": [6.58, 1.49, 4.54], "O24": [5.27, 10.44, 5.63], "O36": [5.35, 2.34, 7.02], "O51": [4.18, 1.84, 1.19], "O57": [6.82, 10.4, 2.76], "O58": [10.76, 6.45, 3.55], "O68": [3.39, 6.9, 1.5], "Ti87": [4.43, 9.81, 7.05], "Rh108": [5.1, 2.67, 5.12]}}, {"charge": "−2", "unpaired_electrons": 1, "carriers": "on or beside the defect", "lowest_of_the_charges_tried_at_fermi_levels": "above 2.64 eV and below 4.07 eV", "formation_energy_in_r2scan_ev": 12.61, "correction_included_in_hse06_ev": 0.06, "bonds_of_the_added_Rh": "O at 1.96, O at 2.01, O at 2.01, O at 2.04 Å", "atoms_with_most_spin": [{"atom": "Rh108", "spin": 0.89}], "other_minima": [{"uncorrected_energy_over_this_in_hse06_ev": 0.51, "unpaired_electrons": 3}], "unpaired_electrons_tried_in_either_method": [1, 3], "starts": {"HSE06": 3, "r²SCAN": 14}, "largest_force_ev_per_angstrom": 0.031, "relaxed_positions_of_atoms_that_moved_over_0.15_angstrom": {"O2": [4.2, 3.4, 3.41], "O15": [6.84, 1.34, 4.34], "O21": [1.39, 2.44, 2.53], "O24": [5.36, 10.47, 5.6], "O30": [2.53, 5.05, 3.09], "O36": [5.25, 2.48, 7.09], "O51": [4.16, 1.83, 1.15], "O57": [6.84, 10.23, 2.72], "O58": [10.76, 6.5, 3.55], "O72": [3.65, 9.98, 2.4], "Ti86": [2.34, 3.25, 3.76], "Rh108": [4.94, 2.84, 5.18]}}, {"charge": "−3", "unpaired_electrons": 0, "carriers": "on or beside the defect", "lowest_of_the_charges_tried_at_fermi_levels": "above 4.07 eV", "formation_energy_in_r2scan_ev": 15.61, "correction_included_in_hse06_ev": 0.28, "bonds_of_the_added_Rh": "O at 1.97, O at 2.01, O at 2.01, O at 2.06 Å", "other_minima": [{"uncorrected_energy_over_this_in_hse06_ev": -0.01, "unpaired_electrons": 2, "carriers": "some trapped elsewhere in the film"}, {"uncorrected_energy_over_this_in_hse06_ev": 0.25, "unpaired_electrons": 4, "carriers": "some trapped elsewhere in the film"}], "unpaired_electrons_tried_in_either_method": [0, 2, 4], "starts": {"HSE06": 3, "r²SCAN": 14}, "largest_force_ev_per_angstrom": 0.032, "relaxed_positions_of_atoms_that_moved_over_0.15_angstrom": {"O2": [4.2, 3.18, 3.24], "O15": [7.05, 1.23, 4.18], "O24": [5.43, 10.48, 5.56], "O36": [5.12, 2.65, 7.06], "O51": [4.2, 1.79, 1.04], "O57": [6.85, 10.12, 2.68], "Rh108": [4.82, 2.91, 5.13]}}]}